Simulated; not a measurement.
{"formula": "Te2Se", "space_group": "P6_3mc", "property": "Seebeck coefficient against doping and temperature", "of": {"carriers": "holes"}, "method": {"name": "Boltzmann equation at a constant relaxation time, on HSE06's bands with spin–orbit coupling, as our own script fitted them to its levels and r²SCAN's", "program": "The DFT code and BoltzTraP2 26.3.1", "known_error": "In our tests on 16 doped crystals with gaps under 1 eV in r²SCAN, it missed 66 measured coefficients by 20 μV/K in the median, and nine in ten by under 70. Our checks add no k-points between the lines that a note describes, so a value can occasionally be off by several times what they show, above all where many bands cross near an edge, as in a supercell."}, "notes": ["The undoped values hang on the gap, and the coefficient above all on the assumption that electrons and holes have the same relaxation time. At 300 K they hold only for a perfect crystal, since a real one's defects can outnumber so few carriers.", "Each mass is that of one parabolic band with as many holes and the same conductivity or Seebeck coefficient. Those are of the holes alone, and count the undoped crystal's own among them.", "The values without an axis are for grains of all orientations side by side.", "While one sign of carrier conducts, the coefficient depends on how the relaxation time changes with energy, and not on its length. The second set of values has scattering in proportion to the density of states, which in doped crystals missed measurements by more, nearly always falling short, and sometimes had the wrong sign.", "The highest power factor is sought among the dopings of 10¹⁷ to 10²¹ per cm³ that give the coefficient the carriers' own sign, and leave the Fermi level within 0.5 eV of the gap.", "Doping only moves the Fermi level in the static crystal's bands, which is crude at 10²¹ per cm³. Phonon drag and polarons are left out, and whether the crystal can be so doped or so heated isn't calculated.", "The remaining notes are on the crystal's structure and ground state.", "Without spin–orbit coupling, a narrow gap in r²SCAN+rVV10 of a compound of Sb, Te, Hg or Tl can be too wide as well as too narrow.", "With spin–orbit coupling a gap in r²SCAN+rVV10 is usually too narrow, so it needn't be nearer the real one than the gap without."], "caution": "Some of these results are doubtful; see the notes after them.", "structure": {"cell": {"a": 4.07, "c": 12.738}, "sites": [["Te", "2a", 0, 0, 0], ["Te", "2b", "1/3", "2/3", 0.1472], ["Se", "2b", "1/3", "2/3", 0.7738]], "relaxed_in": "r²SCAN+rVV10", "starting_structure": "a calculated one from the Open Quantum Materials Database"}, "values": {"net_doping_per_cm3": [1e+18, 1e+19, 1e+20, 1e+21], "seebeck_coefficient_microvolt_per_K": {"300 K": [590, 396, 221, 77], "600 K": [189, 485, 308, 127], "900 K": [-30, 180, 341, 161]}, "seebeck_coefficient_with_scattering_by_density_of_states_microvolt_per_K": {"300 K": [454, 260, 97, 61], "600 K": [-348, 86, 218, 102], "900 K": [-214, -233, 106, 128]}, "seebeck_coefficient_by_axis_microvolt_per_K": {"a": {"300 K": [595, 400, 224, 76], "600 K": [117, 480, 308, 126], "900 K": [-81, 123, 338, 160]}, "c": {"300 K": [581, 387, 216, 79], "600 K": [398, 495, 309, 131], "900 K": [159, 336, 348, 163]}}, "conductivity_over_relaxation_time_1e18_per_ohm_m_s": {"300 K": [0.071, 0.7, 6.3, 45], "600 K": [0.13, 0.51, 4.9, 41], "900 K": [0.92, 0.92, 4.2, 37]}, "conductivity_over_relaxation_time_by_axis_1e18_per_ohm_m_s": {"a": {"300 K": [0.069, 0.68, 6.3, 45], "600 K": [0.14, 0.51, 4.8, 40], "900 K": [1.1, 1.0, 4.2, 37]}, "c": {"300 K": [0.075, 0.73, 6.5, 45], "600 K": [0.099, 0.52, 4.9, 41], "900 K": [0.58, 0.74, 4.3, 38]}}, "undoped_seebeck_coefficient_microvolt_per_K": {"300 K": -122, "600 K": -71, "900 K": -53}, "undoped_seebeck_coefficient_with_scattering_by_density_of_states_microvolt_per_K": {"300 K": -673, "600 K": -327, "900 K": -210}, "undoped_seebeck_coefficient_by_axis_microvolt_per_K": {"a": {"300 K": -222, "600 K": -131, "900 K": -101}, "c": {"300 K": 211, "600 K": 160, "900 K": 132}}, "undoped_conductivity_over_relaxation_time_1e18_per_ohm_m_s": {"300 K": 0.00084, "600 K": 0.14, "900 K": 0.93}, "undoped_conductivity_over_relaxation_time_by_axis_1e18_per_ohm_m_s": {"a": {"300 K": 0.00097, "600 K": 0.16, "900 K": 1.1}, "c": {"300 K": 0.00058, "600 K": 0.084, "900 K": 0.58}}, "undoped_carriers_of_each_sign_per_cm3": {"300 K": 4100000000000000.0, "600 K": 8.3e+17, "900 K": 7e+18}, "fermi_level_below_the_valence_band_top_eV": {"300 K": [-0.1, -0.04, 0.03, 0.13], "600 K": [-0.26, -0.16, -0.04, 0.11], "900 K": [-0.33, -0.28, -0.12, 0.09]}, "conductivity_mass_in_electron_masses": {"300 K": [0.4, 0.4, 0.44, 0.63], "600 K": [0.56, 0.56, 0.58, 0.69], "900 K": [0.67, 0.67, 0.68, 0.76]}, "seebeck_mass_in_electron_masses": {"300 K": [2.1, 2.2, 2.5, 2.7], "600 K": [2.5, 2.5, 2.5, 2.4], "900 K": [2.4, 2.4, 2.4, 2.3]}, "highest_power_factor_over_relaxation_time_1e10_W_per_m_K2_s": {"300 K": 38, "600 K": 72, "900 K": 98}, "doping_at_that_power_factor_per_cm3": {"300 K": 3e+20, "600 K": 6e+20, "900 K": 8e+20}, "seebeck_coefficient_at_that_power_factor_microvolt_per_K": {"300 K": 147, "600 K": 170, "900 K": 176}, "gap_of_these_bands_eV": 0.41}, "ground_state": {"method": "r²SCAN+rVV10", "program": "dft", "energy_above_hull_meV_per_atom": 56, "magnetic_order": "none"}, "notes_on_the_results": {"notes": ["The bands are r²SCAN's, corrected by a fit to HSE06's own levels at 42 k-points. Near the edges the fit misses a point that is left out of it by about 4 meV, on average.", "The bands have a gap of 0.41 eV, against a gap of 0.32 eV in r²SCAN with spin–orbit coupling. HSE06 was made self-consistent on a thin k-mesh, which can widen a narrow gap by about 0.05 eV.", "The sums count the calculated bands' states within 1.2 eV of the band edges, with BoltzTraP2's limit on the Fermi function's argument (fd._FD_XMAX) set to 60. For the second set, our script finds the mean squared velocity at each energy in bins of 0.005 meV, on up to eight randomly shifted k-meshes.", "BoltzTraP2 interpolated the bands from 1,297 k-points that symmetry leaves distinct, and misses further points near the edges by about 3 meV. The crystal's lattice planes lie up to 12.7 Å apart, so each k-point near a band edge was put on a line of 12 across the zone, at right angles to those planes. As a check, the sums were repeated with lines of half as many, and with a Fourier series that is smoother from one line to the next, each time with other random shifts. That changes the given tables of Seebeck coefficients and conductivities by 2% or less, with a coefficient's size taken as at least 86 μV/K and at most 500.", "The undoped crystal's own electrons and holes change the coefficient by 10 μV/K or more up to 10¹⁹ per cm³ at 600 K and up to 10²⁰ at 900 K, and the second set's often at heavier doping and lower temperature too. Those values, of which some even have their sign reversed, hang on the gap, and on giving electrons and holes the same relaxation time.", "The remaining notes are on the crystal's structure and ground state.", "The crystal's relaxation began in space group Cmc2_1 with 6 atoms in the primitive cell, and ended within 0.03 Å of the higher symmetry of space group P6_3mc.", "The crystal lies 56 meV per atom above another structure of this formula, one from our own calculations in space group C2, whose strongest bonds, judged by their lengths, form chains."]}, "run_times": {"this_property": ["r²SCAN single point, 2 runs (6 atoms): 11 s (48 k-points) and 18 s (243 k-points) on 4 vCPUs (AMD EPYC).", "r²SCAN single point with band energies, 4 runs (6 atoms, 128 k-points): from 14 s (bands at 10 k-points) to 35 s (bands at 147 k-points) on 4 vCPUs (AMD EPYC), summing to 93 s.", "r²SCAN+SOC single point with band energies, 12 runs (6 atoms, 96 k-points): from 24 s (bands at 47 k-points) to 77 s (bands at 133 k-points) on 16 vCPUs, summing to 11 min.", "r²SCAN+SOC single point with band energies, 3 runs (6 atoms, 96 k-points): from 39 s (bands at 6 k-points) to 45 s (bands at 7 k-points) on 4 vCPUs (AMD EPYC), summing to 2.1 min.", "Gaussian-process model of a hybrid's correction to the bands, 3 runs: 3 to 4 s each on 4 vCPUs (AMD EPYC), summing to 11 s.", "HSE06+SOC single point with band energies, 2 runs (6 atoms, 32 k-points, light settings): 2.1 min (bands at 12 k-points) and 4.2 min (bands at 18 k-points) on 16 vCPUs (AMD EPYC).", "BoltzTraP2, band interpolation and Boltzmann transport, 3 runs (6 atoms, 18 bands): from 60 s (1,297 irreducible k-points) to 94 s (1,141 irreducible k-points) on 4 vCPUs (AMD EPYC), summing to 3.9 min.", "Together these used 5.1 vCPU-hours."]}}